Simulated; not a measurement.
{"formula": "CuV2S4", "space_group": "Fd-3m", "property": "relaxed structure and ground state", "method": {"name": "r²SCAN+rVV10", "program": "dft", "in_general": "The crystal is relaxed with density functional theory in a plane-wave PAW code, using r²SCAN+rVV10, with spin. That is r²SCAN, a meta-GGA functional, with the nonlocal rVV10 term for dispersion forces. DFT starts from a learned potential's guess (PET-MAD or PET-OMat) where that lies near the starting structure, and from the starting structure too where the guess goes far. A few collinear magnetic orders are tried wherever a moment survives, and the relaxation keeps the starting symmetry unless such an order lowers it. All this is at 0 K, for perfectly ordered crystals, without zero-point energy, spin–orbit coupling or a Hubbard U.", "caveats": ["In our tests, without rVV10, r²SCAN made most magnetic metals' net moments too large, a few by over half. A weak moment can be several times too large, and even a large one may not be real.", "The ground state's runs didn't search the filling of the open d or f shell, so a state of lower energy, perhaps with a gap, may have been missed."]}, "notes": ["In our tests, without rVV10, r²SCAN made most magnetic metals' net moments too large, a few by over half. A weak moment can be several times too large, and even a large one may not be real."], "caution": "Some of these results are doubtful; see the notes after them.", "values": {"volume_Å3_per_atom": 16.92, "density_g_per_cm3": 4.12, "formation_energy_eV_per_atom": -1.007, "cohesive_energy_eV_per_atom": 4.77, "band_gap_eV": 0.0, "magnetic_order": "ferromagnetic", "net_spin_moment_μB_per_formula_unit": 3.0, "largest_atomic_spin_moment_μB": 1.46}, "structure": {"origin_choice": 2, "cell": {"a": 9.822}, "sites": [["Cu", "8a", 0.125, 0.125, 0.125], ["V", "16d", 0.5, 0.5, 0.5], ["S", "32e", 0.2555, 0.2555, 0.2555]], "relaxed_in": "r²SCAN+rVV10", "starting_structure": "a calculated one from the Materials Project", "before_relaxation": {"space_group": "Fd-3m", "origin_choice": 2, "cell": {"a": 9.872}, "sites": [["Cu", "8a", 0.125, 0.125, 0.125], ["V", "16d", 0.5, 0.5, 0.5], ["S", "32e", 0.2561, 0.2561, 0.2561]]}}, "notes_on_the_results": {"notes": ["Relaxed CuV₂S₄: space group Fd-3m, 14 atoms in the primitive cell, 16.92 Å³ per atom, 4.12 g/cm³", "Neighbours: Cu has 4 S at 2.22 Å [CuS₄ tetrahedron]. V has 6 S at 2.40 Å [VS₆ octahedron]. S has 1 Cu at 2.22 Å and 3 V at 2.40 Å. The shortest V–V distance is 3.47 Å.", "Formation energy: −1.007 eV per atom, from fcc Cu (space group Fm-3m), bcc V (space group Im-3m) and orthorhombic S₈ (space group Fddd).", "Magnetism: ferromagnetic, with a net moment of 3.00 μB per formula unit (μ₀M = 0.295 T). The moments within atomic spheres, whose radii are about 0.4 of each atom's shortest bond and so grow with it, are Cu −0.12, V 1.46, S −0.08 μB.", "This is the lowest state found from six collinear starts. On the structure relaxed from parallel spins, rougher runs with fewer k-points give the states these energies in meV per V, by the share of V–V pairs that are opposed: parallel, 0; 2/3 at 3.47 Å and 2/3 at 6.01 Å, +13.9; 1/4 at 3.47 Å and half at 6.01 Å, +24; 1/3 at 3.47 Å and 2/3 at 6.01 Å, +27. With each relaxed and with the full k-points, the best other state lies 9.7 meV per V higher. The list leaves out further states, from +36 up.", "The V ions lie on a symmetry axis with their d level partly filled, and no run started from a Jahn–Teller distortion that alternates from ion to ion. So r²SCAN+rVV10 could have missed a gap that needs such a distortion, or an order of the orbitals or charges.", "Band gap (r²SCAN+rVV10): none, so it is a metal. The density of states at the Fermi level, averaged over about 0.1 eV, is 0.52 per eV per atom. Its spin polarisation is 99%, in favour of the majority spin. It is on the verge of being a half-metal, and isn't counted as one: the minority spin has a gap of 0.31 eV, with the Fermi level within 0.05 eV of its lower edge."]}, "run_times": {"this_calculation": ["r²SCAN+rVV10 single point, 4 runs (14 atoms): from 10 s (5×5×5 k-mesh, light settings) to 13 s (5×5×5 k-mesh, spin-polarised, light settings) on 4 vCPUs (Intel Xeon), summing to 48 s.", "r²SCAN+rVV10 single point, 6 runs (spin-polarised): from 11 s (14 atoms, 5×5×5 k-mesh, light settings) to 32 s (14 atoms, 7×7×7 k-mesh) on 16 vCPUs, summing to 2.1 min.", "r²SCAN+rVV10 relaxation, 2 runs (14 atoms, 6×6×6 k-mesh, spin-polarised, 5 steps): 13 to 40 s each on 16 vCPUs.", "r²SCAN+rVV10 single point with band energies, 2 runs (14 atoms, 7×7×7 k-mesh, spin-polarised): 9 s (bands at 45 k-points) and 16 s (bands at 2 k-points) on 16 vCPUs (AMD EPYC).", "Together these used 58 vCPU-minutes."]}}